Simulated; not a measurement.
{"material": "Pnnm CrB₄(100) on I4₁/amd Mo₂N(101)", "family": "joints between two conductors", "design": {"substrate": "Mo2N", "film": "CrB4", "fit": 1}, "method": "One abrupt interface between two stoichiometric slabs in vacuum, at 0 K, with the film strained to the substrate. Indices are on the axes of each space group's standard setting. Each crystal was relaxed beforehand in r²SCAN+rVV10 in VASP. The learned potential PET-MAD ranked its faces and endings, and with D3 chose the arrangement, and but for magnetic metals and some other magnets set the film's thinning and inner displacements and each slab's far face, which DFT holds as they are. r²SCAN+rVV10 in our DFT code (PAW, 480 eV, dipole correction) relaxed up to 6 Å on each side of the interface, and the same atoms of each slab alone, for up to three pairs of endings. The values are those of the pair with the highest work of separation less the cost of its two cuts, which is the potential's less what the bare slabs gain in DFT.", "check_against_measurements": {"summary": "The works were compared with published values for 30 pairs. The 6 pairs of solid elements, whose values rest on estimated surface energies, were 0.27 J/m² off (root mean square), but the 24 of a metal on a carbide, nitride or boride, mostly measured as liquid drops and then raised by 28% (the median by which the solid metals' calculated surface energies exceed their liquids' measured surface tensions), were 1.3 J/m² too high on average, and their differences hardly beat predicting none (1.15 against 1.26 J/m²). The work functions of 41 faces, nearly all of elements, were 0.31 eV off, and 0.11 eV too low on average. Works between other compounds, and the distance, are unchecked. About a fifth of the library was added after this comparison: most of its magnets, ordered alloys and semimetals, every crystal of over 24 atoms, and those with Pr, Nd or a noble gas.", "properties": {"work of separation": {"bar": "missed, with an error in a change of 1.18 J/m², against a bar of 0.45 and 1.44 for predicting no change", "least_change_taken_as_resolved": "1.45 J/m²"}, "contact potential": {"bar": "missed, with an error in a change of 0.41 eV, against a bar of 0.30 and 0.82 for predicting no change", "least_change_taken_as_resolved": "0.45 eV"}}}, "warnings": ["Nothing tests whether the two crystals would react, or whether this interface could be grown. Other faces, endings or oxygen contents can give very different values."], "caution": "Some of these results are doubtful; see the notes after them.", "substrate": {"formula": "Mo2N", "space_group": "I4_1/amd", "lattice_lengths_A": [4.255, 4.255, 7.913], "face": "(101)", "cells_in_the_ending": 1, "outer_planes_before_relaxing": "Mo, Mo at 0.8 Å, MoN at 1.8 Å, MoN at 2.8 Å", "bare_work_function_eV": 3.67}, "film": {"formula": "CrB4", "space_group": "Pnnm", "lattice_lengths_A": [4.706, 5.452, 2.845], "face": "(100)", "cells_in_the_ending": 1, "outer_planes_before_relaxing": "B₂, B₂ at 0.7 Å, Cr at 1.6 Å, B₂ at 2.5 Å", "note": "The lattice lengths are the unstrained crystal's, and the bare levels the strained film's.", "bare_work_function_eV": 5.52}, "fit": "5 cells of CrB₄(100) on 4 of Mo₂N(101), with [01-2] along [1-3-1], in 76.5 Å² and 221 atoms; the film is strained by +2.8% and −4.1% in the plane and +0.5% along its normal", "values": {"work_of_separation_J_per_m2": 5.94, "shortest_distance_across_A": 2.12, "contact_potential_eV": 1.85}, "standard_errors": {"work_of_separation_J_per_m2": 0.35, "contact_potential_eV": 0.79, "shortest_distance_across_A": 0.08}, "definitions": {"work_of_separation_J_per_m2": "The energy to part the interface into two relaxed slabs, with the film still strained.", "shortest_distance_across_A": "The shortest distance between an atom of the substrate and one of the film.", "contact_potential_eV": "The film's work function less the substrate's, on the bare faces that join.", "standard_errors": "Rough allowances for tied endings, a field in a slab, charge in r²SCAN's bands or a semimetal's gap on the k-mesh. They aren't statistical, and leave out the method's own error."}, "search": ["the learned potential PET-MAD, with D3's dispersion, relaxed 126 placings of 9 pairs of endings, and has a work of separation of 6.13 J/m² for this one", "Mo₂N ends, before relaxing and in one cell of its face, in Mo, Mo at 0.8 Å, MoN at 1.8 Å, MoN at 2.8 Å", "CrB₄ ends, before relaxing and in one cell of its face, in B₂, B₂ at 0.7 Å, Cr at 1.6 Å, B₂ at 2.5 Å"], "other_endings": ["in the same DFT with CrB₄ ending in Cr, B₂ at 0.9 Å, B₂ at 1.4 Å, Cr at 2.4 Å, which ranks 0.04 J/m² behind: contact potential +0.27 eV and work of separation 5.96 J/m² (its joined cell's furthest atom, of Mo, moved 1.94 Å; less sure, for a rearranged joined cell)", "in the same DFT with CrB₄ ending in B, B at 0.5 Å, Cr at 1.3 Å, B₂ at 2.2 Å, which ranks 0.42 J/m² behind: contact potential +1.23 eV and work of separation 5.23 J/m² (its joined cell's furthest atom, of B, moved 1.90 Å; less sure, for a rearranged joined cell)", "another pair of endings ties with the first, in this ranking or in the potential's alone, so its values could have come first"], "bonding": "shortest distance across 2.12 Å (B–Mo, the film's atom first); contacts within 1.17 times their covalent radii and 0.7 Å of both atoms' shortest: B–Mo 53.6 per nm² at 2.12–2.75 Å, Cr–Mo 2.6 per nm² at 2.78–2.82 Å", "structure": {"cell_A": [[6.383, 4.492, 0.0], [-4.255, 8.985, 0.0], [0.0, 0.0, 40.32]], "symbols": "Mo N N Mo Mo Mo Mo N N Mo Mo Mo Mo N N Mo Mo Mo Mo N N Mo Mo Mo Mo N N Mo Mo Mo Mo N N Mo Mo Mo Mo N N Mo Mo Mo Mo N N Mo Mo Mo Mo N N Mo Mo Mo Mo N N Mo Mo Mo Mo N N Mo Mo Mo Mo N N Mo Mo Mo Mo N N Mo Mo Mo Mo N N Mo Mo Mo Mo N N Mo Mo Mo Mo N N Mo Mo Mo Cr B B B B Cr B B B B Cr B B B B Cr B B B B Cr B B B B Cr B B B B Cr B B B B Cr B B B B Cr B B B B Cr B B B B Cr B B B B Cr B B B B Cr B B B B Cr B B B B Cr B B B B Cr B B B B Cr B B B B Cr B B B B Cr B B B B Cr B B B B Cr B B B B Cr B B B B Cr B B B B Cr B B B B Cr B B B B", "substrate_atoms": 96, "positions_from_the_learned_potential_A": [[2.12, 6.46, 7.39], [-0.01, 6.47, 7.17], [2.12, 4.63, 8.04], [-0.0, 4.71, 8.21], [0.0, 7.38, 9.04], [2.13, 5.77, 9.92], [2.13, 8.59, 10.85], [-0.01, 8.44, 10.94], [2.12, 6.71, 11.82], [-0.0, 6.6, 11.91], [2.13, 4.86, 12.84], [2.13, 7.8, 13.67], [0.0, 6.06, 14.61], [2.13, 5.96, 14.66], [2.13, 8.71, 15.6], [-0.0, 8.61, 15.65], [2.13, 6.88, 16.65], [0.05, 5.37, 17.4], [-0.02, 8.07, 18.29], [2.1, 8.0, 18.62], [-0.05, 6.38, 19.44], [2.27, 6.05, 19.28], [2.18, 8.66, 20.71], [-0.65, 7.66, 21.14], [-2.13, 6.46, 7.39], [2.12, 10.96, 7.17], [-2.13, 4.63, 8.04], [2.12, 9.2, 8.21], [2.13, 11.87, 9.04], [-2.13, 5.77, 9.92], [-2.13, 8.59, 10.85], [2.12, 12.93, 10.94], [-2.13, 6.71, 11.82], [2.13, 11.09, 11.91], [-2.13, 4.86, 12.84], [-2.13, 7.8, 13.67], [2.13, 10.55, 14.61], [-2.13, 5.96, 14.66], [-2.13, 8.71, 15.6], [2.13, 13.11, 15.65], [-2.17, 6.88, 16.56], [2.12, 9.74, 17.43], [2.14, 12.37, 18.41], [-2.14, 8.04, 18.31], [2.08, 10.46, 19.38], [-2.16, 6.12, 19.1], [-2.78, 9.49, 20.94], [2.76, 11.4, 21.06], [-0.0, 10.96, 7.39], [2.12, 1.97, 7.17], [-0.01, 9.12, 8.04], [-2.13, 9.2, 8.21], [2.13, 2.88, 9.04], [-0.0, 10.27, 9.92], [4.25, 4.1, 10.85], [2.12, 3.95, 10.94], [-0.0, 11.2, 11.82], [2.13, 2.11, 11.91], [-0.0, 9.35, 12.84], [4.26, 3.31, 13.67], [2.13, 1.57, 14.61], [-0.0, 10.45, 14.66], [4.26, 4.22, 15.6], [2.13, 4.12, 15.65], [0.04, 11.33, 16.62], [-2.09, 9.83, 17.43], [2.12, 3.54, 18.24], [4.25, 3.47, 18.37], [2.1, 1.75, 19.35], [-0.01, 10.59, 19.25], [4.57, 4.33, 21.12], [2.09, 3.18, 20.94], [-0.0, 1.97, 7.39], [4.25, 6.47, 7.17], [-0.01, 0.13, 8.04], [4.25, 4.71, 8.21], [4.26, 7.38, 9.04], [-0.0, 1.28, 9.92], [-0.0, 4.1, 10.85], [4.25, 8.44, 10.94], [-0.0, 2.21, 11.82], [4.26, 6.6, 11.91], [-0.0, 0.36, 12.84], [0.0, 3.31, 13.67], [4.26, 6.06, 14.61], [-0.0, 1.47, 14.66], [-0.0, 4.22, 15.6], [4.26, 8.61, 15.65], [-0.02, 2.39, 16.54], [4.25, 5.28, 17.45], [4.24, 7.9, 18.54], [-0.03, 3.6, 18.37], [4.28, 5.89, 19.5], [-0.07, 1.69, 19.13], [-0.04, 4.54, 20.28], [4.72, 7.04, 21.25], [2.25, 8.7, 33.15], [4.21, 8.38, 32.31], [0.4, 9.0, 32.24], [3.43, 9.89, 31.94], [1.64, 10.18, 31.74], [-1.16, 5.11, 30.81], [3.24, 9.92, 30.01], [1.52, 10.2, 29.86], [4.05, 8.41, 29.5], [0.25, 9.02, 29.26], [2.27, 8.7, 28.48], [4.31, 8.36, 27.71], [0.49, 8.99, 27.44], [3.47, 9.89, 27.15], [1.76, 10.16, 26.88], [-1.14, 5.09, 26.12], [3.19, 9.92, 25.37], [1.48, 10.2, 25.08], [4.03, 8.4, 24.82], [0.22, 9.01, 24.53], [2.25, 8.67, 23.79], [4.31, 8.42, 23.05], [0.49, 8.96, 22.61], [3.44, 9.79, 22.46], [1.65, 10.13, 22.4], [1.82, 6.0, 33.15], [3.79, 5.68, 32.31], [-0.02, 6.3, 32.24], [3.0, 7.19, 31.94], [1.21, 7.49, 31.74], [4.8, 6.9, 30.81], [2.81, 7.22, 30.01], [1.09, 7.51, 29.86], [3.63, 5.71, 29.5], [-0.18, 6.33, 29.26], [1.84, 6.0, 28.48], [3.88, 5.67, 27.71], [0.07, 6.29, 27.44], [3.05, 7.19, 27.15], [1.33, 7.47, 26.88], [4.83, 6.92, 26.12], [2.76, 7.23, 25.37], [1.04, 7.49, 25.07], [3.62, 5.73, 24.81], [-0.2, 6.28, 24.5], [1.85, 5.99, 23.78], [3.87, 5.76, 22.96], [0.08, 6.14, 22.59], [2.97, 7.23, 22.42], [1.25, 7.4, 22.29], [1.4, 3.3, 33.15], [3.36, 2.99, 32.31], [-0.45, 3.61, 32.24], [2.58, 4.5, 31.94], [0.79, 4.79, 31.74], [4.37, 4.21, 30.81], [2.38, 4.53, 30.01], [0.67, 4.81, 29.86], [3.2, 3.01, 29.5], [-0.6, 3.63, 29.26], [1.42, 3.3, 28.48], [3.46, 2.97, 27.71], [-0.36, 3.6, 27.44], [2.62, 4.5, 27.15], [0.91, 4.77, 26.88], [4.4, 4.22, 26.11], [2.37, 4.54, 25.35], [0.65, 4.8, 25.08], [3.22, 3.03, 24.77], [-0.64, 3.69, 24.48], [1.44, 3.31, 23.74], [3.5, 2.99, 22.91], [-0.32, 3.69, 22.56], [2.75, 4.56, 22.48], [1.04, 4.76, 22.23], [-3.28, 9.59, 33.15], [-1.32, 9.28, 32.31], [5.51, 5.41, 32.24], [2.15, 1.8, 31.94], [0.36, 2.1, 31.74], [-0.31, 10.5, 30.81], [1.96, 1.83, 30.01], [0.24, 2.12, 29.86], [-1.48, 9.3, 29.5], [5.36, 5.43, 29.26], [-3.26, 9.59, 28.48], [-1.22, 9.26, 27.71], [5.6, 5.4, 27.44], [2.2, 1.8, 27.15], [0.48, 2.07, 26.88], [-0.28, 10.49, 26.11], [1.95, 1.85, 25.34], [0.22, 2.16, 25.07], [-1.47, 9.3, 24.8], [5.34, 5.47, 24.53], [-3.24, 9.63, 23.76], [-1.2, 9.23, 22.94], [5.6, 5.49, 22.7], [2.34, 1.76, 22.57], [0.47, 2.13, 22.25], [2.67, 11.39, 33.15], [-1.74, 6.58, 32.31], [0.83, 11.69, 32.24], [-2.53, 8.09, 31.94], [2.06, 12.88, 31.74], [-0.73, 7.8, 30.81], [-2.72, 8.12, 30.01], [1.94, 12.9, 29.86], [-1.9, 6.61, 29.5], [0.68, 11.72, 29.26], [2.7, 11.39, 28.48], [-1.65, 6.57, 27.71], [0.92, 11.69, 27.44], [-2.48, 8.09, 27.15], [2.18, 12.86, 26.88], [-0.72, 7.78, 26.11], [-2.74, 8.12, 25.35], [1.92, 12.91, 25.08], [-1.91, 6.59, 24.79], [0.67, 11.72, 24.53], [2.69, 11.4, 23.81], [-1.69, 6.43, 22.92], [0.94, 11.66, 22.63], [-2.39, 8.02, 22.58], [2.12, 12.94, 22.42]], "relaxed_positions_A": [[2.12, 6.46, 7.39], [-0.01, 6.47, 7.17], [2.12, 4.63, 8.04], [-0.0, 4.71, 8.21], [0.0, 7.38, 9.04], [2.13, 5.77, 9.92], [2.13, 8.59, 10.85], [-0.01, 8.44, 10.94], [2.12, 6.71, 11.82], [0.0, 6.6, 11.91], [2.13, 4.86, 12.84], [2.13, 7.8, 13.67], [0.0, 6.06, 14.61], [2.13, 5.96, 14.66], [2.13, 8.71, 15.6], [0.0, 8.61, 15.65], [2.1, 6.87, 16.63], [0.03, 5.36, 17.4], [-0.05, 8.04, 18.34], [2.09, 7.99, 18.59], [-0.06, 6.37, 19.47], [2.28, 6.07, 19.29], [2.28, 8.57, 20.75], [-0.68, 7.66, 21.27], [-2.13, 6.46, 7.39], [2.12, 10.96, 7.17], [-2.13, 4.63, 8.04], [2.12, 9.2, 8.21], [2.13, 11.87, 9.04], [-2.13, 5.77, 9.92], [-2.13, 8.59, 10.85], [2.12, 12.93, 10.94], [-2.13, 6.71, 11.82], [2.13, 11.09, 11.91], [-2.13, 4.86, 12.84], [-2.13, 7.8, 13.67], [2.13, 10.55, 14.61], [-2.13, 5.96, 14.66], [-2.13, 8.71, 15.6], [2.13, 13.11, 15.65], [-2.14, 6.88, 16.57], [2.1, 9.76, 17.44], [2.13, 12.41, 18.37], [-2.15, 8.03, 18.31], [2.04, 10.52, 19.36], [-2.15, 6.14, 19.18], [-3.12, 9.55, 21.04], [2.75, 11.36, 21.1], [-0.0, 10.96, 7.39], [2.12, 1.97, 7.17], [-0.01, 9.12, 8.04], [-2.13, 9.2, 8.21], [2.13, 2.88, 9.04], [-0.0, 10.27, 9.92], [4.25, 4.1, 10.85], [2.12, 3.95, 10.94], [-0.0, 11.2, 11.82], [2.13, 2.11, 11.91], [0.0, 9.35, 12.84], [4.26, 3.31, 13.67], [2.13, 1.57, 14.61], [0.0, 10.45, 14.66], [4.26, 4.22, 15.6], [2.13, 4.12, 15.65], [0.05, 11.33, 16.62], [-2.12, 9.85, 17.43], [2.15, 3.51, 18.29], [4.26, 3.52, 18.29], [2.09, 1.66, 19.41], [-0.05, 10.72, 19.28], [4.57, 4.23, 21.22], [2.08, 3.12, 21.02], [-0.0, 1.97, 7.39], [4.25, 6.47, 7.17], [-0.01, 0.13, 8.04], [4.25, 4.71, 8.21], [4.26, 7.38, 9.04], [-0.0, 1.28, 9.92], [-0.0, 4.1, 10.85], [4.25, 8.44, 10.94], [-0.0, 2.21, 11.82], [4.26, 6.6, 11.91], [0.0, 0.36, 12.84], [0.0, 3.31, 13.67], [4.26, 6.06, 14.61], [0.0, 1.47, 14.66], [0.0, 4.22, 15.6], [4.26, 8.61, 15.65], [0.04, 2.4, 16.51], [4.25, 5.33, 17.4], [4.22, 7.95, 18.6], [-0.01, 3.58, 18.37], [4.27, 5.91, 19.49], [-0.11, 1.68, 19.11], [0.01, 4.52, 20.22], [4.76, 7.01, 21.3], [2.26, 8.66, 33.23], [4.23, 8.35, 32.39], [0.42, 8.97, 32.32], [3.45, 9.85, 32.02], [1.65, 10.15, 31.82], [-1.14, 5.07, 30.89], [3.25, 9.89, 30.09], [1.53, 10.17, 29.94], [4.07, 8.37, 29.58], [0.27, 8.99, 29.34], [2.29, 8.66, 28.56], [4.33, 8.33, 27.79], [0.51, 8.96, 27.52], [3.49, 9.86, 27.23], [1.77, 10.13, 26.96], [-1.12, 5.07, 26.2], [3.21, 9.88, 25.43], [1.5, 10.15, 25.15], [4.06, 8.37, 24.87], [0.22, 8.98, 24.58], [2.27, 8.64, 23.83], [4.38, 8.41, 23.12], [0.48, 8.93, 22.69], [3.45, 9.76, 22.51], [1.7, 10.08, 22.44], [1.84, 5.97, 33.23], [3.8, 5.65, 32.39], [-0.0, 6.27, 32.32], [3.02, 7.16, 32.02], [1.23, 7.45, 31.82], [4.81, 6.87, 30.89], [2.83, 7.19, 30.09], [1.11, 7.47, 29.94], [3.64, 5.68, 29.58], [-0.16, 6.3, 29.34], [1.86, 5.97, 28.56], [3.9, 5.64, 27.79], [0.08, 6.26, 27.52], [3.06, 7.16, 27.23], [1.35, 7.43, 26.96], [4.84, 6.87, 26.19], [2.79, 7.19, 25.43], [1.06, 7.46, 25.14], [3.65, 5.69, 24.85], [-0.19, 6.26, 24.58], [1.86, 5.97, 23.84], [3.91, 5.71, 23.01], [0.06, 6.15, 22.68], [2.99, 7.16, 22.46], [1.27, 7.37, 22.33], [1.41, 3.27, 33.23], [3.38, 2.95, 32.39], [-0.43, 3.58, 32.32], [2.59, 4.46, 32.02], [0.8, 4.76, 31.82], [4.39, 4.17, 30.89], [2.4, 4.5, 30.09], [0.68, 4.78, 29.94], [3.22, 2.98, 29.58], [-0.59, 3.6, 29.34], [1.43, 3.27, 28.56], [3.47, 2.94, 27.79], [-0.34, 3.57, 27.52], [2.64, 4.47, 27.23], [0.92, 4.74, 26.96], [4.41, 4.18, 26.18], [2.37, 4.51, 25.42], [0.66, 4.79, 25.15], [3.23, 3.0, 24.84], [-0.62, 3.66, 24.58], [1.46, 3.31, 23.82], [3.5, 2.91, 23.0], [-0.31, 3.69, 22.61], [2.75, 4.53, 22.53], [1.06, 4.76, 22.26], [-3.27, 9.56, 33.23], [-1.3, 9.24, 32.39], [5.53, 5.37, 32.32], [2.17, 1.77, 32.02], [0.38, 2.06, 31.82], [-0.29, 10.46, 30.89], [1.97, 1.8, 30.09], [0.26, 2.08, 29.94], [-1.46, 9.27, 29.58], [5.37, 5.4, 29.34], [-3.25, 9.56, 28.56], [-1.21, 9.23, 27.79], [5.62, 5.36, 27.52], [2.21, 1.77, 27.23], [0.5, 2.04, 26.96], [-0.27, 10.46, 26.18], [1.95, 1.83, 25.42], [0.24, 2.13, 25.14], [-1.47, 9.26, 24.89], [5.37, 5.43, 24.62], [-3.23, 9.58, 23.85], [-1.18, 9.21, 23.06], [5.64, 5.44, 22.74], [2.33, 1.71, 22.63], [0.48, 2.14, 22.4], [2.69, 11.36, 33.23], [-1.73, 6.55, 32.39], [0.85, 11.66, 32.32], [-2.51, 8.06, 32.02], [2.08, 12.84, 31.82], [-0.72, 7.77, 30.89], [-2.71, 8.09, 30.09], [1.96, 12.86, 29.94], [-1.89, 6.58, 29.58], [0.69, 11.69, 29.34], [2.71, 11.36, 28.56], [-1.63, 6.53, 27.79], [0.94, 11.65, 27.52], [-2.47, 8.06, 27.23], [2.2, 12.82, 26.96], [-0.7, 7.76, 26.18], [-2.75, 8.09, 25.44], [1.93, 12.86, 25.15], [-1.9, 6.57, 24.85], [0.68, 11.67, 24.61], [2.7, 11.35, 23.88], [-1.69, 6.41, 22.99], [0.93, 11.58, 22.68], [-2.42, 8.03, 22.61], [2.1, 12.86, 22.55]], "largest_force_eV_per_A": 0.063}, "notes_on_the_results": {"known_limit": "The crystals have begun to react or mix, which the values include, where atoms have lost at least half of their shortest bonds to their own crystal and are bonded to the other: 2 Mo of Mo₂N (from N to B).", "warnings": ["The joined cell has rearranged, moving an atom of Mo in Mo₂N by 1.4 Å, and another search could end elsewhere."]}, "run_times": ["structure search with the learned potential PET-MAD and D3 (221 atoms): 884 s on 16 vCPUs (Intel Xeon).", "r²SCAN+rVV10 relaxation of a slab in our DFT code, 7 runs (96 to 221 atoms): 78 to 922 s each on 16 vCPUs (AMD EPYC, Intel Xeon).", "r²SCAN+rVV10 single point of a slab in our DFT code, 7 runs (96 to 221 atoms): 61 to 503 s each on 16 vCPUs (AMD EPYC, Intel Xeon)."]}